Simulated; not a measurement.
{"formula": "Y5TeS4", "space_group": "C2/m", "property": "plasma frequency and Fermi velocity", "method": {"name": "r²SCAN", "program": "The DFT code and BoltzTraP2 26.3.1", "known_error": "In our tests on 28 metals, its plasma frequencies missed the measured ones by 13% in the median and were mostly too high, most of all in the magnets Fe and FeSn, at 1.7 and 2.6 times the measured."}, "notes": ["BoltzTraP2 interpolated the bands from 1909 irreducible k-points. The sums over the Fermi surface are at 300 K, without spin–orbit coupling. The plasma frequency is Drude's, unscreened. All electrons are taken to have one mean free path λ, which isn't calculated. Correlations that make electrons heavier are left out."], "structure": {"cell": {"a": 13.3, "b": 3.984, "c": 9.844, "beta": 119.65}, "sites": [["Y", "2a", 0, 0, 0], ["Y", "4i", 0.2123, 0, 0.8191], ["Y", "4i", 0.3852, 0, 0.6138], ["Te", "2c", 0, 0, 0.5], ["S", "4i", 0.2051, 0, 0.2924], ["S", "4i", 0.4064, 0, 0.1063]], "relaxed_in": "r²SCAN", "starting_structure": "a calculated one from the Alexandria database"}, "values": {"plasma_frequency_eV": 4.15, "rms_fermi_velocity_1e5_m_per_s": 5.84, "resistivity_times_mean_free_path_1e-16_ohm_m2": 17.7, "lowest_plasma_frequency_eV": 3.41, "highest_plasma_frequency_eV": 4.55, "resistivity_times_mean_free_path_along_best_axis_1e-16_ohm_m2": 15.2, "resistivity_times_mean_free_path_along_worst_axis_1e-16_ohm_m2": 23.8}, "ground_state": {"method": "r²SCAN", "program": "dft", "energy_above_hull_meV_per_atom": 59, "magnetic_order": "none"}, "notes_on_the_results": {"notes": ["The plasma frequency is 4.55 eV along b, 4.39 at 19° from [101] and 3.41 along [10−1], with a root mean square of 4.15. On their own k-mesh, these sums have 0.44 states per eV and atom at the Fermi level.", "The resistivity times λ is 15.2 × 10⁻¹⁶ Ω m² along b, 16.2 at 15° from [101] and 23.8 at 4° from [10−1], with a harmonic mean of 17.7."]}, "run_times": {"this_property": ["r²SCAN single point with band energies, 7 runs (10 atoms, 200 k-points): from 10 s (bands at 111 k-points) to 42 s (bands at 1,909 k-points) on 16 vCPUs (AMD EPYC), summing to 2.3 min.", "BoltzTraP2, band interpolation and Boltzmann transport, 4 runs (10 atoms): from 4 s (5 bands, 111 irreducible k-points) to 16 s (6 bands, 1,909 irreducible k-points) on 4 vCPUs (AMD EPYC), summing to 32 s.", "Together these used 39 vCPU-minutes."]}}